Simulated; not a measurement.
{"formula": "GaAl3N4", "space_group": "Cm", "property": "point defect", "of": {"defect": "Ga on Al's site", "site": ["Al", "2a", 0.7503, 0, 0.0836]}, "method": {"name": "r²SCAN supercell at one k-point, searched from several starting structures in PBEsol, corrected for its size, and set against HSE06's band edges", "program": "VASP 6.6.1, with our DFT code for the band edges and the permittivity, and pydefect 0.10.1 for the correction", "known_error": "This sort of defect wasn't checked systematically, but donors' levels deeper than 0.1 eV were 0.4 eV from measured ones on average, and anion vacancies' 0.6 eV; formation energies were 0.5 eV off for Schottky and Frenkel pairs, nearly all in halides, and a like calculation of neutral oxygen vacancies was 0.8 eV off."}, "notes": ["N₂ is taken as no richer than at 1000 K and 1 bar, and all else is at 0 K.", "An electron that might trap itself beside it wasn't sought. Only the nearest neighbours are listed, so longer bonds may be left out. HSE06 often makes so wide a gap too narrow, by a few tenths of an eV or, in the widest, by over 2 eV, so levels may lie further from one edge or both than is given, and one just inside the true gap may be missed. The edges' error also passes into the formation energies of charged states, and of those with a shallow or localised carrier.", "The remaining notes are on the crystal's structure and ground state.", "The gap in r²SCAN is typically 20 to 30% too narrow, by our tests."], "caution": "Some of these results are doubtful; see the notes after them.", "structure": {"cell": {"a": 11.437, "b": 3.125, "c": 5.41, "beta": 118.23}, "sites": [["Ga", "2a", 0, 0, 0], ["Al", "2a", 0.2479, 0, 0.5825], ["Al", "2a", 0.4992, 0, 0.4999], ["Al", "2a", 0.7503, 0, 0.0836], ["N", "2a", 0.1937, 0, 0.1936], ["N", "2a", 0.4357, 0, 0.7633], ["N", "2a", 0.6886, 0, 0.6899], ["N", "2a", 0.9389, 0, 0.2791]], "relaxed_in": "r²SCAN", "starting_structure": "an ordered model of a disordered alloy, made by putting other elements into a structure from the Materials Project or the Crystallography Open Database and relaxing it with the learned potential PET-OMat"}, "values": {"host_band_gap_eV": 4.89, "stable_charges": [0], "transition_levels": [], "formation_energy_with_fermi_level_at_valence_band_top_eV": {"0": 0.07}, "formation_energy_with_fermi_level_in_mid_gap_eV": 0.07, "growth_for_these_energies": {"favours_the_defect": "most", "chemical_potentials_from_elements_at_0_K_eV": {"Ga": 0.0, "Al": -1.96}, "in_equilibrium_with": ["solid GaN from the Materials Project"]}}, "ground_state": {"method": "r²SCAN", "program": "our DFT code", "energy_above_hull_meV_per_atom": 5, "magnetic_order": "none"}, "notes_on_the_results": {"notes": ["Charges from +2 to −2 were calculated, in a supercell of 64 atoms whose images lie 9.7 Å apart. There, at one mean-value k-point, away from Γ, VASP relaxed 18 defect structures with PBEsol, and then, with r²SCAN, the best at each charge that the defect held. A relaxation stops, often at its first step in the second functional, once it is predicted to gain under 4 meV more in the first or 8 meV in the second, and that gain is counted. One that runs out of steps may have up to 50 meV left. The size correction (after Kumagai and Oba) uses a static permittivity of 8.1 to 9.4 by axis. Of three sites it is on the one that is lowest at a charge of 0, by 0.00 and 0.03 eV in PBEsol. Its other charges were started only there, and on another site its levels may differ.", "Aligned by the mean electrostatic potential, HSE06's valence-band top lies 0.64 eV below r²SCAN's, and its conduction-band bottom 0.14 eV above r²SCAN's, whose gap is 4.12 eV with the supercell's settings. Unless it is said below, a deep level stays put while those edges move, so its depth changes by that edge's shift.", "The defect is neutral at every Fermi level, with no level in the gap.", "At a charge of 0, it has 4 N at 1.95 Å, where Al had 4 N at 1.90 Å.", "These energies put the crystal 5 meV per atom above its competing phases of other formulas, which is within the functional's error, so it is taken as level with them, which narrows the chemical potentials' range or fixes them.", "With the Fermi level at the valence-band top, the formation energy is 2.64 eV at a charge of +2 and 11.28 eV at −2. By these runs those charges are never stable, and in a larger cell the defect may not keep them.", "Another form of this crystal is 3 meV per atom lower, so this one may be unstable to a distortion that this supercell can't hold."]}, "run_times": {"this_property": ["Our DFT code, r²SCAN single point (8 atoms, 120 k-points): 4 s on 4 vCPUs (Intel Xeon 6975P-C).", "Our DFT code, HSE06 single point (8 atoms, 72 k-points): 10 s on 16 vCPUs (AMD EPYC).", "Our DFT code, r²SCAN single point with band energies (8 atoms, 243 k-points, bands at 4 k-points): 7 s on 4 vCPUs (AMD EPYC 9R45).", "Our DFT code, r²SCAN DFPT Γ-point phonons, permittivity and Born charges with their ground state (8 atoms, 120 k-points, further k-points of its own for the field's response): 43 s on 4 vCPUs (Intel Xeon Platinum 8488C).", "pydefect, finite-size charge corrections, 18 runs: 2 to 3 s each on 4 vCPUs, summing to 37 s.", "Its runs, timed or not, include those on the perfect crystal, and any on an element, but not those behind its hull of competing phases."]}}